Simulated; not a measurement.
{"formula": "Ba3SnP3", "space_group": "P2_1/c", "property": "point defect", "of": {"defect": "O on P's site", "site": ["P", "4e", 0.3407, 0.0314, 0.0806]}, "method": {"name": "r²SCAN+rVV10 supercell at one k-point, searched from several starting structures in PBEsol, corrected for its size, and set against HSE06's band edges", "program": "VASP 6.6.1, with our DFT code for the band edges and the permittivity, and pydefect 0.10.1 for the correction"}, "notes": ["O₂ is taken as no richer than at 1000 K and 1 bar, and all else is at 0 K.", "Only the nearest neighbours are listed, so longer bonds may be left out."], "caution": "Some of these results are doubtful; see the notes after them.", "values": {"host_band_gap_eV": 1.38, "stable_charges": null, "transition_levels": [{"charges": "+1/0", "above_valence_band_eV": null, "below_conduction_band_eV": null}, {"charges": "0/-1", "above_valence_band_eV": null, "below_conduction_band_eV": null}], "formation_energy_with_fermi_level_at_valence_band_top_eV": {"+1": 1.01, "0": null, "-1": 2.19}, "formation_energy_with_fermi_level_in_mid_gap_eV": null, "growth_for_these_energies": {"favours_the_defect": "most", "chemical_potentials_from_elements_at_0_K_eV": {"O": -4.4, "P": -0.91}, "in_equilibrium_with": ["solid Ba₅P₄ from the Materials Project", "solid BaSn₂ from the Materials Project", "solid Ba₃(PO₄)₂ from the Materials Project"]}}, "structure": {"cell": {"a": 8.819, "b": 12.697, "c": 8.625, "beta": 114.23}, "sites": [["Ba", "4e", 0.0001, 0.1648, 0.0088], ["Ba", "4e", 0.2321, 0.5696, 0.2016], ["Ba", "4e", 0.4396, 0.2053, 0.821], ["Sn", "4e", 0.3354, 0.5062, 0.8616], ["P", "4e", 0.1664, 0.1322, 0.433], ["P", "4e", 0.2574, 0.6972, 0.8749], ["P", "4e", 0.3407, 0.0314, 0.0806]], "relaxed_in": "r²SCAN+rVV10", "starting_structure": "a calculated one from the Materials Project"}, "ground_state": {"method": "r²SCAN+rVV10", "program": "our DFT code", "energy_above_hull_meV_per_atom": 0, "magnetic_order": "none"}, "notes_on_the_results": {"notes": ["Charges from +1 to −1 were calculated, in a supercell of 56 atoms whose images lie 9.5 Å apart. There, at one mean-value k-point, away from Γ, VASP relaxed twelve defect structures with PBEsol, and then, with r²SCAN+rVV10, the best at each charge that the defect held. A relaxation stops, often at its first step in the second functional, once it is predicted to gain under 4 meV more in the first or 8 meV in the second, and that gain is counted. One that runs out of steps may have up to 50 meV left. The size correction (after Kumagai and Oba) uses a static permittivity of 21 to 28 by axis. Of three sites it is on the one that is lowest at a charge of +1, by 0.15 and 0.38 eV in PBEsol. Its other charges were started only there, and on another site its levels may differ.", "Aligned by the mean electrostatic potential, HSE06's valence-band top lies 0.21 eV below r²SCAN+rVV10's, and its conduction-band bottom 0.17 eV above r²SCAN+rVV10's, whose gap is 1.00 eV with the supercell's settings. These values leave out spin–orbit coupling, which hardly changes the ground state's gap. Unless it is said below, a deep level stays put while those edges move, so its depth changes by that edge's shift.", "The level (0/−1) isn't settled: at a charge of 0, its hole might trap itself in so polar a crystal, and no distortion that would trap it was calculated. Whatever that state's energy, the charges +1 and −1 cross 0.59 eV above the valence-band top and 0.78 eV below the conduction-band bottom, so the acceptor level is at least that deep. The charge of +1 may not be stable at all, since the state at a charge of 0 may lie lower.", "At a charge of +1, it has 1 Sn at 2.17 Å and 2 Ba at 2.58 to 2.60 Å, where P had 1 Sn at 2.49 Å, and lies 1.4 Å off the site. At a charge of −1, it has 3 Ba at 2.44 to 2.47 Å, where P had 1 Sn at 2.49 Å (of which 1 Sn is now 2.99 Å away), and lies 1.7 Å off the site.", "These further numbers aren't settled. A state at a charge of 0 isn't counted, since a carrier might trap itself more deeply. If it is counted, then by r²SCAN+rVV10's own states, at +1, 0 and −1, (+1/0) lies 0.48 eV above the valence-band top, and (0/−1) lies 0.67 eV below the conduction-band bottom. The formation energy in mid-gap is then 1.49 eV, under the conditions of growth that favour the defect most.", "There is only a bound on the energy at a charge of 0, so the levels on either side aren't settled, and nor is the energy in mid-gap.", "These numbers aren't settled, and are only for information. The charges that came out stable are +1 and −1. With the Fermi level at the valence-band top, the formation energy came out at 2.18 eV or less at a charge of 0. A bound isn't a run's energy, but that of the next charge with a weakly bound carrier added. Counted from the valence-band top, the runs put the level (+1/−1) at 0.59 eV. In mid-gap the formation energy came out at 1.50 eV.", "The remaining notes are on the crystal's structure and ground state.", "At its size, the gap in r²SCAN+rVV10 is typically 20 to 40% too narrow, by our tests, and can be under half the real one."], "on_the_method": {"known_error": "Twenty donors' levels were 0.15 eV from measured ones on average, but the seven deeper than 0.1 eV were 0.4 off and the worst 1.4; formation energies were 0.5 eV off for Schottky and Frenkel pairs, nearly all in halides, and a like calculation of neutral oxygen vacancies was 0.8 eV off."}}, "run_times": {"this_property": ["Our DFT code, r²SCAN single point (28 atoms, 12 k-points): 24 s on 4 vCPUs (AMD EPYC).", "Our DFT code, r²SCAN single point (28 atoms, 48 k-points): 22 s on 16 vCPUs (AMD EPYC).", "Our DFT code, r²SCAN single point with band energies, 3 runs (28 atoms, 12 k-points): from 11 s (bands at 10 k-points) to 31 s (bands at 49 k-points) on 16 vCPUs (AMD EPYC), summing to 57 s.", "Our DFT code, HSE06 single point with band energies (28 atoms, 10 k-points, bands at 6 k-points): 6.3 min on 32 vCPUs (AMD EPYC).", "Our DFT code, r²SCAN single point with band energies (28 atoms, 24 k-points, bands at 4 k-points): 14 s on 16 vCPUs (AMD EPYC).", "Our DFT code, r²SCAN DFPT Γ-point phonons, permittivity and Born charges with their ground state (28 atoms, 32 k-points, further k-points of its own for the field's response): 6.4 min on 16 vCPUs (AMD EPYC).", "pydefect, finite-size charge corrections, 11 runs: 3 s each on 4 vCPUs (AMD EPYC), summing to 33 s.", "Its runs, timed or not, include those on the perfect crystal, and any on an element, but not those behind its hull of competing phases."]}}